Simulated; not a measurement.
{"formula": "Nb4N5", "space_group": "I4/m", "property": "electron–phonon coupling and superconductivity", "method": {"name": "Harmonic phonons and their coupling to the electrons by linear response in r²SCAN, without spin–orbit coupling, and then the isotropic Eliashberg equations, with an assumed μ* of 0.13, the conventional value (arXiv:cond-mat/9604124), which we take at the phonons' root mean square energy", "program": "dft", "known_error": "In our tests on 39 superconductors it gave 0.3 to 5.5 times the measured transition temperature, and typically 1.3 times, on 20 its λ was typically 1.5 times the value inferred from experiment, and a few metals that hardly superconduct, or don't, got transitions of up to 12 K."}, "notes": ["The mesh of phonons stands for a supercell 13 Å wide. The electrons' smearing of 0.4 eV, with which the phonons were calculated, can hide a weak charge-density wave. For the sums over the Fermi surface, the phonons and their coupling were interpolated onto a much denser mesh.", "Our own script gets the gap at 0 K, which is Δ and not 2Δ, from the isotropic transition by Mitrović's fit, the coherence length from that gap, and the penetration depth from λ and the plasma energy, as means over directions for a crystal without defects."], "caution": "Some of these results are doubtful; see the notes after them.", "values": {"electron_phonon_coupling_lambda": 2.19, "lambda_by_the_element_that_moves": {"Nb": 1.94, "N": 0.25}, "three_lowest_branches_share_of_lambda_percent": 73, "most_strongly_coupled_share_of_the_zone_that_gives_half_of_lambda_percent": 6, "superconducting_temperature_K": 16, "superconducting_temperature_at_other_mu_star_K": {"0.10": 18, "0.16": 14}, "superconducting_temperature_anisotropic_K": 17, "superconducting_temperature_by_mcmillans_formula_K": 11, "superconducting_temperature_by_allen_and_dynes_formula_K": 13, "superconducting_gap_meV": 3.6, "gap_spread_percent": 75, "london_penetration_depth_nm": 70, "coherence_length_nm": 14, "sommerfeld_coefficient_with_phonon_enhancement_mJ_per_K2_per_mol_of_formula_units": 13, "states_of_both_spins_at_fermi_level_per_eV_per_atom": 0.19, "plasma_energy_eV": 5.0, "root_mean_square_fermi_speed_1e6_m_per_s": 0.76, "coupling_weighted_logarithmic_mean_phonon_energy_meV": 6.5, "coupling_weighted_root_mean_square_phonon_energy_meV": 21, "lambda_times_mean_square_phonon_energy_meV2": 990, "phonon_energy_below_which_half_of_lambda_lies_meV": 7.3, "highest_phonon_energy_meV": 84}, "structure": {"cell": {"a": 6.879, "c": 4.28}, "sites": [["Nb", "8h", 0.1051, 0.2837, 0], ["N", "2a", 0, 0, 0], ["N", "8h", 0.1921, 0.5927, 0]], "relaxed_in": "r²SCAN", "starting_structure": "a measured one from the Crystallography Open Database"}, "ground_state": {"method": "r²SCAN", "program": "dft", "energy_above_hull_meV_per_atom": 26, "magnetic_order": "none"}, "notes_on_the_results": {"notes": ["The anisotropic transition temperature is from equations that let the gap vary over the Fermi surface, and follow the density of states away from the Fermi level. At a quarter of that temperature, the middle 90% of the states at the Fermi level have gaps of 1.83 to 4.14 meV, a spread of 75% of their mean.", "With an eighth of the points on the mesh for the Fermi surface, λ comes out 1% higher, and the transition 0.6 K lower. The full mesh's density of states is within 3% of the converged one. The phonons' own mesh wasn't refined. The phonons were calculated directly at none of the wavevectors that would double the primitive cell, so an instability there could be missed.", "Its λ is over 1.3, and one so large is often overstated. In our test, three compounds with one got about two to four times the λ that measurements give."]}, "run_times": {"this_property": ["r²SCAN single point, 2 runs (9 atoms): 7 s (96 k-points) and 20 s (864 k-points) on 4 vCPUs.", "r²SCAN relaxation, 2 runs (9 atoms, 5 steps): 7 s (360 k-points) and 10 s (864 k-points) on 16 vCPUs (AMD EPYC).", "r²SCAN DFPT electron–phonon coupling with its ground state, Boltzmann resistivity and Eliashberg equations (9 atoms, 9×9×9 k-mesh, 3×3×3 q-mesh, 20×20×20 fine k- and q-mesh): 2.2 h on 60 vCPUs (Intel Xeon).", "Together these used 132 vCPU-hours."]}}